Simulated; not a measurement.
{"formula": "MgPd5Si", "space_group": "P4/mmm", "property": "Bader charges", "method": {"name": "r²SCAN, with Bader's analysis of the density", "program": "our DFT code", "known_error": "In our tests on over 100 crystals, our DFT code's and VASP's mean charges of an element differed by 0.01 e in the median, and by about 0.3 e at most, in perchlorates, where our DFT code's match a calculation with all the electrons."}, "notes": ["Sites are numbered by element in the order of the structure's list, and are given only where an element's atoms differ by 0.05 e or more.", "A Bader charge is not an oxidation state: in a salt it's usually smaller, and in an alloy it also counts how the atoms share the space.", "Our own script averages the atoms' charges, and gives any maximum of the density on a bond between two like atoms of a non-metal or metalloid to those atoms.", "Electrons between the atoms, as in an electride, count as an atom's unless the density has a maximum there."], "values": {"mean_charges_e": {"Mg": 1.62, "Pd": -0.53, "Si": 1.03}, "charges_of_unlike_sites_e": {"Pd1": -0.6, "Pd2": -0.51}, "mean_basin_volumes_Å3": {"Mg": 5.5, "Pd": 18.3, "Si": 9.7}}, "structure": {"cell": {"a": 3.953, "c": 6.835}, "sites": [["Mg", "1a", 0, 0, 0], ["Pd", "1c", 0.5, 0.5, 0], ["Pd", "4i", 0, 0.5, 0.2933], ["Si", "1d", 0.5, 0.5, 0.5]], "relaxed_in": "r²SCAN", "starting_structure": "a calculated one, made by putting other elements into a structure from the Materials Project or the Crystallography Open Database and relaxing it with the learned potential PET-OMat"}, "ground_state": {"method": "r²SCAN", "program": "our DFT code", "energy_above_hull_meV_per_atom": 0, "magnetic_order": "none"}, "run_times": {"this_property": ["Our DFT code, r²SCAN single point with Bader charges (7 atoms, 810 k-points): 18 s on 4 vCPUs (AMD EPYC)."]}}